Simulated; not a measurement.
{"formula": "Co2As", "space_group": "P-62m", "property": "plasma frequency and Fermi velocity", "method": {"name": "r²SCAN", "program": "The DFT code and BoltzTraP2 26.3.1", "known_error": "In our tests on 28 metals, its plasma frequencies missed the measured ones by 13% in the median and were mostly too high, most of all in the magnets Fe and FeSn, at 1.7 and 2.6 times the measured."}, "notes": ["BoltzTraP2 interpolated the bands from 304 irreducible k-points. The sums over the Fermi surface are at 300 K, without spin–orbit coupling. The plasma frequency is Drude's, unscreened. All electrons are taken to have one mean free path λ, which isn't calculated. Correlations that make electrons heavier are left out.", "These are the figures of the magnetic order that is given, and can change much with that order.", "The remaining notes are on the crystal's structure and ground state.", "A real form can lie above another if it is made at high pressure or temperature. DFT can also misrank two forms, as r²SCAN puts rutile above anatase, and hcp Co above bcc.", "r²SCAN puts the magnetic metals Cr, Fe and Co too low in energy beside many of their compounds, so one that has been made can seem unstable, most of all where that element is among its competing phases.", "r²SCAN can give a metal moments that are too large, or that the real one lacks, and can choose the wrong order."], "caution": "The crystal's structure or ground state is in some doubt; see the notes after the results.", "values": {"plasma_frequency_eV": 1.42, "rms_fermi_velocity_1e5_m_per_s": 1.87, "resistivity_times_mean_free_path_1e-16_ohm_m2": 51.3, "lowest_plasma_frequency_eV": 1.18, "highest_plasma_frequency_eV": 1.81, "resistivity_times_mean_free_path_along_best_axis_1e-16_ohm_m2": 29.6, "resistivity_times_mean_free_path_along_worst_axis_1e-16_ohm_m2": 80.9, "spin_polarisation_of_current_percent": 57}, "structure": {"cell": {"a": 11.763, "c": 3.637}, "sites": [["Co", "3f", 0.2042, 0, 0], ["Co", "3f", 0.688, 0, 0], ["Co", "3g", 0.3728, 0, 0.5], ["Co", "3g", 0.8732, 0, 0.5], ["Co", "6j", 0.1767, 0.455, 0], ["Co", "6k", 0.1735, 0.6258, 0.5], ["As", "1a", 0, 0, 0], ["As", "2c", "1/3", "2/3", 0], ["As", "3f", 0.4935, 0, 0], ["As", "6k", 0.1589, 0.8223, 0.5]], "relaxed_in": "r²SCAN", "starting_structure": "a measured one from the Crystallography Open Database"}, "ground_state": {"method": "r²SCAN", "program": "dft", "energy_above_hull_meV_per_atom": 133, "magnetic_order": "ferrimagnetic"}, "notes_on_the_results": {"notes": ["The plasma frequency is 1.18 eV in the ab plane and 1.81 along c, with a root mean square of 1.42.", "The resistivity times λ is 80.9 × 10⁻¹⁶ Ω m² in the ab plane and 29.6 along c, with a harmonic mean of 51.3.", "The mean plasma frequency is 1.26 eV for the majority spin and 0.66 eV for the minority spin, which add in squares. In these sums the two spins have 0.15 and 0.12 states per eV and atom, with root-mean-square velocities of 2.21 and 1.31 × 10⁵ m/s. With one relaxation time, the current's spin polarisation is 57%, in favour of the majority spin.", "The remaining notes are on the crystal's structure and ground state.", "Another structure of this formula, one built by analogy with a form of Co₂P, in space group Pnma, lies 6 meV per atom below the crystal."]}, "run_times": {"this_property": ["r²SCAN single point with band energies, 11 runs (36 atoms, 350 k-points, spin-polarised): from 3.4 min (bands at 28 k-points) to 9.0 min (bands at 160 k-points) on 16 vCPUs, summing to 68 min.", "BoltzTraP2, band interpolation and Boltzmann transport, 4 runs (36 atoms): from 4 s (33 bands, 28 irreducible k-points) to 7 s (34 bands, 304 irreducible k-points) on 4 vCPUs (AMD EPYC), summing to 22 s.", "Together these used 18 vCPU-hours."]}}